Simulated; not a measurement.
{"formula": "Sc6Sn2BiTe3", "space_group": "C2/m", "property": "plasma frequency and Fermi velocity", "method": {"name": "r²SCAN+rVV10", "program": "The DFT code and BoltzTraP2 26.3.1", "known_error": "In our tests on 28 metals, its plasma frequencies missed the measured ones by 13% in the median and were mostly too high, most of all in the magnets Fe and FeSn, at 1.7 and 2.6 times the measured."}, "notes": ["BoltzTraP2 interpolated the bands from 1453 irreducible k-points. The sums over the Fermi surface are at 300 K, without spin–orbit coupling. The plasma frequency is Drude's, unscreened. All electrons are taken to have one mean free path λ, which isn't calculated. Correlations that make electrons heavier are left out."], "values": {"plasma_frequency_eV": 2.98, "rms_fermi_velocity_1e5_m_per_s": 5.85, "resistivity_times_mean_free_path_1e-16_ohm_m2": 33.0, "lowest_plasma_frequency_eV": 2.83, "highest_plasma_frequency_eV": 3.09, "resistivity_times_mean_free_path_along_best_axis_1e-16_ohm_m2": 30.5, "resistivity_times_mean_free_path_along_worst_axis_1e-16_ohm_m2": 37.2}, "structure": {"cell": {"a": 18.202, "b": 4.161, "c": 8.354, "beta": 103.47}, "sites": [["Sc", "4i", 0.1673, 0, 0.0957], ["Sc", "4i", 0.1698, 0, 0.5767], ["Sc", "4i", 0.4945, 0, 0.7491], ["Sn", "4i", 0.3328, 0, 0.6655], ["Bi", "2a", 0, 0, 0], ["Te", "2c", 0, 0, 0.5], ["Te", "4i", 0.3352, 0, 0.1659]], "relaxed_in": "r²SCAN+rVV10", "starting_structure": "a calculated one from the Alexandria database"}, "ground_state": {"method": "r²SCAN+rVV10", "program": "dft", "energy_above_hull_meV_per_atom": 27, "magnetic_order": "none"}, "notes_on_the_results": {"notes": ["The plasma frequency is 3.09 eV along b, 3.01 at 6° from the normal to the ab plane and 2.83 at 6° from a, with a root mean square of 2.98. On their own k-mesh, these sums have 0.25 states per eV and atom at the Fermi level.", "The resistivity times λ is 30.5 × 10⁻¹⁶ Ω m² along b, 32.0 at 5° from the normal to the ab plane and 37.2 at 5° from a, with a harmonic mean of 33.0."]}, "run_times": {"this_property": ["r²SCAN+rVV10 single point with band energies, 7 runs (12 atoms, 160 k-points): from 16 s (bands at 80 k-points) to 65 s (bands at 1,453 k-points) on 16 vCPUs (AMD EPYC), summing to 3.9 min.", "BoltzTraP2, band interpolation and Boltzmann transport, 4 runs (12 atoms): from 3 s (8 bands, 481 irreducible k-points) to 9 s (8 bands, 1,453 irreducible k-points) on 4 vCPUs (AMD EPYC), summing to 21 s.", "Together these used 63 vCPU-minutes."]}}